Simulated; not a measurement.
{"material": "amorphous Si₇₄H₂₁C₅ at 2.117 g/cm³", "family": "covalent amorphous films", "design": {"base": "Si", "second": "H", "second_percent": 21, "third": "C", "third_percent": 5, "fourth": null, "fourth_percent": 0, "packing": 94}, "nominal_atomic_percent": {"C": 5.0, "H": 21.0, "Si": 74.0}, "method": "One cell of this glass, which learned potentials quenched from the melt and DFT then relaxed. One cell's values scatter about the glass's. Springs hindered gas molecules from forming while it was hot, and where there is Si they also hinder any O from bonding to C or H. The density is an input. So fast a quench leaves far more dangling bonds than a real film has, and the composition may really crystallise or unmix. VASP then calculated the cells in r²SCAN+rVV10 at one k-point, without spin. A cell counts as relaxed if no force is over 0.15 eV/Å. A learned potential proposes how the ions follow a strain or a field, and directions in which it slides are pinned. That can leave one cell's modulus a fifth too high. The moduli are Voigt's averages, an upper bound. Neighbours are counted within 0.4 Å of the sum of their covalent radii but not across four-membered rings, and their means are over the atoms other than hydrogen. The mean bond length averages each kind of bond's median, and leaves out bonds to hydrogen. The formation energy is from the elements' crystals and molecules, whose runs had their own cutoff and k-meshes, with no correction. The electrons' responses are plain r²SCAN's. The spectrum is of independent electrons on a finer mesh, with the empty bands raised by HSE06's shift. The index is at 633 nm, from ε∞ in a finite field, with that spectrum's dispersion. A defect's absorption can pull a cell's index below √ε∞.", "check_against_measurements": {"summary": "Against measurements on deposited films, at their measured densities, this method's mean error, and its root-mean-square error in a change, were: Young's modulus 15% high and 31% (9 cases, and 4 with no value); index 31% high and 76% (10 cases, and 7 with no value); dielectric constant κ 4% low and 23% (13 cases, and 1 with no value). Over amorphous materials of all sorts, they were 1% high and 2% for 50 bond lengths, and 1% high and 13% for 53 coordination numbers. The index did no better than predicting no change. No formation energy or thermal conductivity was compared.", "properties": {"Young's modulus": {"bar": "missed, with an error in a change of 31%, against a bar of 22% and 143% for predicting no change", "least_change_taken_as_resolved": "37%"}, "dielectric constant κ": {"bar": "missed, with an error in a change of 23%, against a bar of 15% and 40% for predicting no change", "least_change_taken_as_resolved": "27%"}, "mean bond length": {"bar": "missed, with an error in a change of 2.7% among films, against a bar of 2% and 22% for predicting no change", "least_change_taken_as_resolved": "4%"}, "mean coordination number": {"bar": "missed, with an error in a change of 13% (15% among films), against a bar of 10% and 69% for predicting no change", "least_change_taken_as_resolved": "17%"}}, "failed": {"refractive index": "an error in a change of 76%, against a bar of 3.5% and 18% for predicting no change"}}, "caution": "Some of these results are doubtful; see the notes after them.", "atoms_in_the_cell": {"C": 5, "H": 24, "Si": 84}, "density_g_per_cm3": 2.117, "youngs_modulus_gpa": 90.322, "mean_coordination": 4.0, "mean_bond_length_angstrom": 2.337, "formation_energy_ev_per_atom": 0.183, "pressure_gpa": 0.255, "bulk_modulus_gpa": 59.385, "shear_modulus_gpa": 36.23, "hse06_gap_between_levels_at_gamma_ev": 0.4, "failures": ["It gave no response to a field. Its ε∞ was very uneven or far too large, as a level in the gap can make it, and is left out."], "structure_from_the_learned_potential": {"cubic_cell_side_angstrom": 12.421, "positions_angstrom": {"C": [[2.048, 10.34, 12.267], [0.986, 2.676, 3.977], [2.556, 7.562, 11.1], [3.016, 4.944, 3.262], [2.542, 9.815, 1.206]], "H": [[0.955, 8.016, 2.862], [0.493, 3.106, 3.108], [0.241, 0.362, 2.774], [12.372, 5.218, 2.25], [3.604, 5.567, 2.588], [1.851, 2.104, 3.645], [3.916, 6.382, 5.368], [4.248, 7.743, 0.86], [3.636, 9.81, 1.231], [3.332, 12.394, 4.163], [2.377, 5.598, 3.852], [3.225, 7.617, 2.631], [0.3, 2.025, 4.509], [2.429, 11.356, 12.115], [3.397, 0.766, 2.086], [2.238, 10.535, 1.975], [0.959, 10.464, 12.317], [4.763, 2.937, 3.298], [0.905, 10.025, 3.735], [3.582, 3.034, 1.107], [12.17, 12.37, 5.5], [2.39, 4.297, 2.654], [1.293, 3.482, 4.636], [12.109, 9.299, 2.596]], "Si": [[9.383, 11.586, 4.951], [11.491, 1.553, 12.27], [1.38, 9.69, 5.097], [9.482, 5.817, 3.193], [0.177, 4.446, 7.606], [1.583, 4.59, 11.619], [7.292, 0.568, 12.337], [10.407, 4.153, 4.516], [11.698, 5.626, 5.819], [3.546, 3.504, 12.119], [7.753, 1.878, 3.489], [2.279, 3.408, 7.763], [6.615, 6.643, 8.391], [8.706, 4.294, 11.632], [3.608, 2.515, 6.069], [11.338, 3.057, 8.922], [6.296, 12.189, 6.876], [9.569, 6.144, 6.925], [9.04, 9.365, 5.592], [5.135, 8.337, 7.669], [7.307, 6.483, 6.16], [4.337, 7.366, 11.851], [6.525, 2.137, 1.488], [9.341, 2.958, 6.266], [11.23, 0.763, 8.471], [8.074, 7.643, 9.907], [5.609, 9.196, 3.891], [8.359, 0.726, 10.285], [7.205, 3.045, 5.431], [5.732, 2.051, 6.985], [7.139, 7.95, 2.528], [7.227, 5.619, 2.593], [0.348, 9.997, 9.474], [11.325, 6.974, 12.27], [10.039, 8.428, 7.42], [12.138, 6.234, 9.169], [10.135, 8.947, 0.137], [2.971, 0.317, 5.571], [11.398, 0.732, 2.077], [5.747, 2.83, 9.179], [9.791, 0.713, 6.647], [9.35, 4.105, 8.296], [9.013, 9.645, 9.122], [0.918, 7.547, 6.042], [0.384, 2.776, 10.781], [3.958, 9.996, 8.917], [4.781, 0.436, 1.64], [7.822, 11.264, 1.421], [5.294, 5.059, 9.397], [4.12, 1.776, 10.582], [3.305, 7.116, 6.51], [6.3, 5.004, 4.664], [1.325, 6.858, 0.006], [3.705, 9.341, 5.309], [12.263, 8.263, 7.982], [7.459, 11.473, 8.864], [6.025, 11.318, 2.952], [4.223, 3.937, 4.276], [5.072, 5.182, 11.733], [6.764, 8.792, 5.918], [9.264, 8.127, 3.627], [4.183, 11.125, 6.802], [6.323, 8.607, 11.237], [2.049, 8.078, 1.875], [10.706, 10.26, 10.662], [2.26, 9.348, 10.63], [11.077, 5.378, 1.52], [1.939, 6.197, 9.955], [3.301, 5.443, 8.278], [10.675, 9.436, 2.304], [0.87, 12.114, 8.438], [5.105, 12.396, 11.765], [9.857, 11.526, 2.622], [7.969, 2.969, 9.83], [10.213, 3.339, 0.699], [9.994, 2.465, 2.897], [6.821, 4.407, 0.641], [10.523, 0.156, 10.642], [7.774, 9.066, 0.58], [0.968, 11.772, 6.13], [5.707, 10.657, 10.261], [2.03, 1.65, 9.414], [9.971, 6.121, 10.531], [7.212, 12.306, 4.666]]}}, "structure_relaxed_by_dft": {"cubic_cell_side_angstrom": 12.421, "positions_angstrom": {"C": [[2.059, 10.364, 12.266], [0.94, 2.673, 4.072], [2.557, 7.568, 11.113], [2.973, 4.886, 3.212], [2.501, 9.82, 1.224]], "H": [[0.938, 8.008, 2.889], [0.431, 3.111, 3.214], [0.269, 0.361, 2.804], [12.36, 5.194, 2.28], [3.545, 5.51, 2.516], [1.788, 2.085, 3.714], [3.895, 6.359, 5.317], [4.273, 7.78, 0.891], [3.597, 9.836, 1.295], [3.384, 12.343, 4.156], [2.324, 5.538, 3.802], [3.208, 7.598, 2.641], [0.255, 2.027, 4.623], [2.469, 11.376, 12.133], [3.39, 0.808, 2.075], [2.153, 10.535, 1.986], [0.967, 10.511, 12.292], [4.806, 2.917, 3.274], [1.02, 10.071, 3.73], [3.586, 3.017, 1.094], [12.157, 12.28, 5.486], [2.353, 4.21, 2.62], [1.283, 3.476, 4.723], [12.128, 9.37, 2.618]], "Si": [[9.432, 11.6, 4.969], [11.513, 1.551, 12.279], [1.412, 9.672, 5.104], [9.462, 5.8, 3.192], [0.172, 4.444, 7.599], [1.581, 4.59, 11.631], [7.317, 0.572, 12.321], [10.388, 4.138, 4.513], [11.67, 5.616, 5.809], [3.554, 3.506, 12.112], [7.768, 1.844, 3.477], [2.285, 3.408, 7.718], [6.608, 6.665, 8.374], [8.722, 4.299, 11.595], [3.619, 2.5, 6.027], [11.329, 3.042, 8.92], [6.338, 12.195, 6.877], [9.543, 6.134, 6.945], [9.075, 9.375, 5.583], [5.133, 8.377, 7.645], [7.299, 6.472, 6.141], [4.335, 7.379, 11.885], [6.548, 2.145, 1.46], [9.352, 2.898, 6.251], [11.206, 0.754, 8.466], [8.076, 7.67, 9.9], [5.62, 9.23, 3.86], [8.37, 0.734, 10.274], [7.227, 3.058, 5.394], [5.751, 2.058, 6.951], [7.153, 7.971, 2.531], [7.214, 5.637, 2.578], [0.351, 10.008, 9.474], [11.317, 6.974, 12.3], [10.037, 8.425, 7.429], [12.147, 6.24, 9.165], [10.159, 8.964, 0.153], [2.984, 0.288, 5.551], [11.441, 0.755, 2.093], [5.749, 2.833, 9.154], [9.578, 0.659, 6.788], [9.341, 4.068, 8.247], [9.025, 9.671, 9.123], [0.919, 7.534, 6.02], [0.377, 2.793, 10.776], [3.937, 9.997, 8.919], [4.773, 0.48, 1.615], [7.838, 11.292, 1.424], [5.313, 5.07, 9.409], [4.14, 1.783, 10.562], [3.293, 7.058, 6.486], [6.277, 5.004, 4.644], [1.303, 6.865, 0.018], [3.744, 9.336, 5.32], [12.274, 8.269, 7.977], [7.471, 11.484, 8.859], [6.015, 11.368, 2.935], [4.219, 3.92, 4.226], [5.067, 5.197, 11.739], [6.794, 8.785, 5.882], [9.294, 8.119, 3.62], [4.215, 11.139, 6.812], [6.32, 8.607, 11.248], [2.026, 8.077, 1.889], [10.713, 10.272, 10.676], [2.263, 9.357, 10.63], [11.075, 5.346, 1.522], [1.944, 6.19, 9.966], [3.313, 5.436, 8.296], [10.689, 9.474, 2.317], [0.867, 12.137, 8.433], [5.132, 12.404, 11.749], [9.87, 11.565, 2.643], [7.974, 2.971, 9.799], [10.197, 3.317, 0.675], [9.999, 2.464, 2.882], [6.837, 4.434, 0.619], [10.532, 0.163, 10.654], [7.793, 9.084, 0.579], [0.978, 11.753, 6.131], [5.703, 10.648, 10.256], [2.032, 1.672, 9.406], [9.992, 6.154, 10.537], [7.239, 12.268, 4.668]]}}, "notes_on_the_results": {"known_limit": "A later test found that the cells of amorphous Si₇₄H₂₁C₅ at 2.117 g/cm³ (a packing of 94) have partly unmixed. On average, Si is 99% of the atoms in a cell's richer half and 53% in the other, where a random mix would give about 81% and 67%. The means over the cells may therefore depend on their size, and needn't be a uniform film's. "}, "run_times": ["melt and quenches on learned NEPs in LAMMPS, and an anneal on PET-MAD-S 1.6, 6 runs (113 to 115 atoms): 3,133 to 6,005 s each on 4 vCPUs (AMD EPYC, Intel Xeon).", "r²SCAN+rVV10 relaxation in VASP, 6 runs (113 to 115 atoms): 473 to 1,013 s each on 16 vCPUs (AMD EPYC, Intel Xeon).", "r²SCAN response to a field in VASP, 3 runs (113 to 115 atoms): 1,235 to 3,088 s each on 16 vCPUs (AMD EPYC, Intel Xeon).", "r²SCAN+rVV10 force constants in VASP, 3 runs (113 to 115 atoms): 813 to 899 s each on 16 vCPUs (AMD EPYC, Intel Xeon).", "r²SCAN+rVV10 elastic constants in VASP, 6 runs (113 to 115 atoms): 620 to 1,415 s each on 16 vCPUs (Intel Xeon).", "HSE06 levels in VASP, 4 runs (113 to 115 atoms): 132 to 867 s each on 16 vCPUs (AMD EPYC, Intel Xeon).", "r²SCAN optical spectrum in VASP, 4 runs (113 to 115 atoms): 540 to 844 s each on 16 vCPUs (AMD EPYC, Intel Xeon).", "r²SCAN response to a field in VASP, with no result: 46 s on 16 vCPUs (Intel Xeon)."]}